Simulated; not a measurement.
{"formula": "BaSn(BO3)2", "space_group": "R-3", "property": "electronic permittivity and Born charges", "method": {"name": "HSE06 perturbation theory, with the ions held, on the structure from r²SCAN", "program": "dft", "known_error": "In our tests of HSE06 on 19 crystals without moments, the electronic permittivity was typically 2% from the measured one, and at worst 35% too low."}, "notes": ["The indices and the reflectance, at normal incidence, hold well below the gap and above the vibrations, and the polarisability is by Clausius and Mossotti's relation. A single permittivity is a mean over directions, and the single index and the reflectance follow from the mean electronic permittivity. The principal indices are listed lowest first, and the birefringence is their spread.", "Tensors have x along a and y in the plane of a and b, and a Born tensor is that of the atom at its site's listed position, with a row for each direction of the field.", "The structure's stability wasn't tested in HSE06.", "The values leave out spin–orbit coupling.", "The remaining notes are on the crystal's structure and ground state.", "The gap in r²SCAN is typically 20 to 30% too narrow, by our tests."], "structure": {"cell": {"a": 5.039, "c": 17.624}, "sites": [["Ba", "3a", 0, 0, 0], ["Sn", "3b", 0, 0, 0.5], ["B", "6c", 0, 0, 0.2315], ["O", "18f", 0.0335, 0.4337, 0.9021]], "relaxed_in": "r²SCAN", "starting_structure": "a calculated one, made by putting other elements into a structure from the Materials Project or the Crystallography Open Database and relaxing it with the learned potential PET-OMat"}, "values": {"electronic_permittivity": 2.95, "refractive_index": 1.72, "principal_refractive_indices": [1.65, 1.749, 1.749], "birefringence": 0.098, "reflectance_below_the_gap": 0.07, "electronic_polarisability_Å3_per_formula_unit": 12.1, "electronic_permittivity_tensor": [[3.06, 0, 0], [0, 3.06, 0], [0, 0, 2.72]], "born_charges_e": [{"site": "Ba", "mean": 2.74, "tensor": [[2.56, 0.03, 0], [-0.03, 2.56, 0], [0, 0, 3.1]]}, {"site": "Sn", "mean": 4.2, "tensor": [[4.43, -0.19, 0], [0.19, 4.43, 0], [0, 0, 3.72]]}, {"site": "B", "mean": 2.17, "tensor": [[2.99, 0.23, 0], [-0.23, 2.99, 0], [0, 0, 0.54]]}, {"site": "O", "mean": -1.88, "tensor": [[-2.19, -0.67, -0.32], [-0.57, -2.13, 0.08], [-0.32, 0.06, -1.32]]}]}, "ground_state": {"method": "r²SCAN", "program": "dft", "energy_above_hull_meV_per_atom": 0, "magnetic_order": "none"}, "run_times": {"this_property": ["HSE06 single point (10 atoms, 25 k-points): 8 s on 16 vCPUs (Intel Xeon).", "HSE06 DFPT permittivity and Born charges with their ground state (10 atoms, 25 k-points, further k-points of its own for the field's response): 46 s on 16 vCPUs (Intel Xeon).", "Together these used 14 vCPU-minutes."]}}